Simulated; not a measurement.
{"fragment": "Al(CH3CH(CH2)CH3)2(N(CH3)2)", "formula": "AlC10H24N", "abbreviations": {"CH3CH(CH2)CH3": "isobutyl, C4H9"}, "face": "γ-TiAl(110)", "about": "Part of a network of reactions for the thermal atomic layer deposition of TiAl on itself. The slab was cut from the crystal at rev-vdW-DF2's lattice (a = 2.808, c = 4.064 Å), and is 8.4 Å thick, with its lowest 57% of atoms held and Al outermost. Its indices are those of the usual four-atom cell, whose a is √2 times that one. In rev-vdW-DF2 it had the lowest surface energy, by only 1 to 3%, of 8 endings of 5 low-index faces that aren't polar, each in its smallest cell, at chemical potentials midway between those of the film's equilibria with its two neighbouring solids. In rev-vdW-DF2's tests of this slab with Cl, CO and an adatom, a finer k-mesh than the energies' moved an energy of adsorption by up to 0.02 eV (1.3%), a wider cell (where the site was the same) by 0.02 eV (1.4%), and more held layers by 0.09 eV (6.0%), where the percentages are of those energies' mean size. The film is taken to be this form of the crystal, though it may grow in another, or be amorphous. The clean slab has no moment in rev-vdW-DF2, but r²SCAN+rVV10 has a magnetic state that is 5 meV an atom lower, which isn't used.", "method": "Plane-wave PAW DFT. rev-vdW-DF2 made the structures and vibrations, from starts that learned potentials proposed, and r²SCAN+rVV10, optB88-vdW and RPBE are single points on those structures. optB88-vdW is close kin to rev-vdW-DF2, so their agreement shows little, and RPBE has no dispersion, so it binds large fragments too weakly. A star marks what is adsorbed. Each fragment is alone in its cell on a clean face, where a film that grows is crowded and rough. Energies are electronic, with no zero-point energy unless they say so. The slab is Al64Ti48, with its lowest 64 atoms held, in a cell of 1.83 nm² by 27.5 Å, with a dipole correction. Its k-mesh is 2×2 shifted for structures and 2×2 shifted for energies, which are extrapolated from a Gaussian smearing of 0.2 eV. Each energy had a search for lower electronic states. rev-vdW-DF2's also tested for a magnet, and the other methods have spin only where it found one. Free molecules and solids were relaxed in rev-vdW-DF2 too, in cells and meshes of their own, and each method has one cutoff for them and the slab. Atoms count as bonded within 1.22 times the sum of their covalent radii plus 0.1 Å, and hollows of different stacking aren't told apart. Wavenumbers are with the slab held still, so by the reduced mass the stretch of a bond to one of its atoms is too low, by up to about half where that atom is much the lighter.", "search": "The learned potential PET-MAD relaxed 112 starts, which were made by docking it at random sites. It then tried 96 changes to the lowest. Another learned potential relaxed 144 more starts. DFT relaxed 4 of the proposed structures.", "known_errors": ["Against 9 binding energies of H, O and small molecules on Ru, Rh and Ir, derived from measurements, the mean absolute error was 0.33 eV (29% of the mean size) in rev-vdW-DF2, 0.49 (43%) in r²SCAN+rVV10, 0.33 (29%) in optB88-vdW and 0.29 (25%) in RPBE. In rev-vdW-DF2, all of them were too strong. RPBE's error is mostly that of NH₃ and two alkanes, which it binds too weakly or not at all. In rev-vdW-DF2, 7 differences between them of over 0.2 eV (0.61 on average) were 25% off, and 100% had the right sign. So rev-vdW-DF2 missed our pass mark (0.2 eV and 25%, with differences under 50% off and 85% right in sign). Trends between faces are barely tested. No measured case had a halogen, a precursor or a large ligand, or was on Mo or a compound.", "In all 26 whole reactions that were checked against tabulated enthalpies (of metal halides, carbonyls and RuO₄), all four methods put the way from the gaseous precursor to the film too far uphill, by a mean 1.6 to 1.9 eV a molecule (47% to 57% of the mean size). Their spread doesn't show this error, and how it's shared among the steps is unknown.", "A random 75 early fragments were searched again, about three times as hard and from another seed. In rev-vdW-DF2 that found a state over 0.1 eV lower (3% of a mean formation energy) in 6 of them, by at most 0.8 eV. The larger ones among them had had about 50 to 65 starts on PET-MAD, where later ones have 112."], "first_starts_that_became_something_else_on_PET-MAD": {"Al(CH3CH(CH2)CH3)(N(CH3)2)* + CH3CH(CH2)CH3*": 18}, "adsorption_energy_eV": {"reaction": "Al(CH3CH(CH2)CH3)2(N(CH3)2)(g) → Al(CH3CH(CH2)CH3)2(N(CH3)2)*", "rev-vdW-DF2": -1.87, "r²SCAN+rVV10": -1.99, "optB88-vdW": -1.96, "RPBE": -0.24, "range": "1.75 eV, 116% of their mean size (0.12 eV without RPBE)", "signs": "agree"}, "formation_energy_eV": {"reaction": "Al(solid) + 10 CH4(g) + NH3(g) → Al(CH3CH(CH2)CH3)2(N(CH3)2)* + 9.5 H2(g)", "rev-vdW-DF2": 4.86, "r²SCAN+rVV10": 5.64, "optB88-vdW": 4.5, "RPBE": 8.24, "range": "3.74 eV, 64% of their mean size (1.14 eV without RPBE)", "signs": "agree"}, "desorption": {"about": "Whole, by detailed balance with an ideal gas, assuming that every collision sticks with no barrier, on 15 sites a nm². It may react sooner. The adsorbate's atoms vibrate harmonically on a rigid slab, with imaginary modes and those under 50 cm⁻¹ raised to that, which understates the entropy of what is loosely bound.", "°C": [200, 300, 400], "rev-vdW-DF2_zero_point_change_on_adsorbing_eV": 0.02, "free_energy_of_adsorption_at_10_Pa_eV": {"rev-vdW-DF2": [-0.29, 0.02, 0.34], "r²SCAN+rVV10": [-0.41, -0.09, 0.22], "optB88-vdW": [-0.38, -0.06, 0.25]}, "log10_rate_constant_per_s": {"rev-vdW-DF2": [0.6, 4.0, 6.3], "r²SCAN+rVV10": [-0.6, 2.9, 5.4], "optB88-vdW": [-0.3, 3.2, 5.6], "range": [1.2, 1.1, 0.9]}, "unbound_at_this_structure_or_too_weakly_bound_for_a_rate_in": ["RPBE"]}, "in_rev-vdW-DF2": {"bonded": "Al to 1 Al and 1 Ti; N to 1 Al", "bonds_to_the_slab_Å": {"Al1–Al(s)": [2.9], "Al1–Ti(s)": [3.29], "N32–Al(s)": [1.99]}, "own_bonds_Å": {"Al1–C2": 2.02, "C2–C5": 1.53, "C5–C7": 1.53, "C5–C11": 1.53, "Al1–C15": 2.04, "C15–C18": 1.55, "C18–C20": 1.53, "C18–C24": 1.53, "Al1–N32": 2.02, "C28–N32": 1.48, "N32–C33": 1.48}, "bader_charge_e": -0.61, "bader_charges_e": {"Al1": 1.9, "C2": -0.65, "C5": 0.07, "C7": 0.02, "C11": 0.01, "C15": -0.67, "C18": 0.09, "C20": 0.02, "C24": 0.02, "C28": 0.29, "N32": -1.51, "C33": 0.3}, "work_function_eV": {"clean": 4.27, "with_it": 4.01}, "d_band_centre_of_the_bonded_atoms_when_clean_eV": 1.13, "largest_move_of_a_slab_atom_Å": 0.22, "wavenumbers_cm-1": "36 49 58 63 68 74 86 90 98 114 132 163 193 196 214 232 244 249 261 276 279 297 301 303 339 347 375 382 404 413 449 482 557 608 617 637 806 808 885 890 899 919 926 939 940 995 1005 1021 1049 1051 1075 1095 1136 1142 1151 1154 1161 1187 1203 1204 1292 1296 1313 1314 1341 1346 1359 1361 1373 1380 1383 1412 1418 1423 1431 1433 1437 1439 1440 1444 1446 1449 1452 1459 2768 2819 2852 2875 2894 2896 2898 2899 2913 2921 2924 2943 2949 2956 2957 2974 2975 2980 2983 2990 2993 2996 2998 3003", "poses_and_their_eV_above_it_on_the_structures_mesh": [["Al to 1 Al and 1 Ti; N to 1 Al", 0.0], ["Al to 2 Al; N to 1 Al", 0.01], ["Al to 2 Al; N to 1 Al", 0.02], ["Al to 3 Al and 1 Ti; C to 1 Al; H to 1 Al; N to 1 Al", 0.03]], "structure_Å": "Al1 0.00 0.00 2.06; C2 -1.10 1.36 3.06; H3 -0.69 2.37 2.85; H4 -0.86 1.18 4.13; C5 -2.63 1.45 2.91; H6 -2.85 1.57 1.83; C7 -3.21 2.67 3.62; H8 -2.74 3.60 3.25; H9 -3.03 2.62 4.71; H10 -4.30 2.76 3.46; C11 -3.34 0.18 3.39; H12 -2.98 -0.72 2.86; H13 -4.43 0.24 3.22; H14 -3.18 0.02 4.47; C15 -0.08 -1.88 2.85; H16 -0.81 -2.50 2.28; H17 0.89 -2.39 2.71; C18 -0.51 -2.03 4.33; H19 -1.46 -1.48 4.47; C20 -0.76 -3.50 4.67; H21 -1.53 -3.93 4.02; H22 -1.09 -3.62 5.72; H23 0.16 -4.09 4.54; C24 0.52 -1.42 5.29; H25 1.49 -1.95 5.20; H26 0.18 -1.52 6.33; H27 0.69 -0.35 5.09; C28 2.85 -0.28 2.79; H29 2.68 -0.38 3.88; H30 2.75 -1.27 2.33; H31 3.89 0.07 2.64; N32 1.90 0.67 2.19; C33 2.07 1.98 2.87; H34 1.44 2.75 2.40; H35 1.79 1.90 3.94; H36 3.12 2.31 2.80; Ti(s) -0.29 0.02 -1.22; Al(s) 2.07 0.85 0.21"}, "run_times": ["a search for a fragment's poses with the learned potential PET-MAD (148 atoms): 1,218 s on 16 vCPUs (AMD EPYC).", "relaxations with a learned potential, and not DFT (148 atoms): 38 s on one shared H100.", "rev-vdW-DF2 relaxation of a slab, 5 runs (112 to 148 atoms): 58 to 1,412 s each on 16 vCPUs (AMD EPYC, Intel Xeon).", "rev-vdW-DF2 single point on a slab, with a search for lower electronic states, 4 runs (112 to 148 atoms): 32 to 797 s each on 16 vCPUs (AMD EPYC, Intel Xeon).", "r²SCAN+rVV10 single point on a slab, with a search for lower electronic states, 2 runs (112 to 148 atoms): 96 to 210 s each on 16 vCPUs (AMD EPYC).", "optB88-vdW single point on a slab, with a search for lower electronic states, 2 runs (112 to 148 atoms): 53 to 79 s each on 16 vCPUs (AMD EPYC, Intel Xeon).", "RPBE single point on a slab, with a search for lower electronic states, 2 runs (112 to 148 atoms): 35 to 94 s each on 16 vCPUs (AMD EPYC, Intel Xeon).", "rev-vdW-DF2 force constants of an adsorbate by finite differences in the DFT code, 6 runs (148 atoms): 876 to 5,482 s each on 16 vCPUs (AMD EPYC, Intel Xeon)."]}